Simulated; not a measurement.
{"formula": "BaIn2As2", "space_group": "P2/m", "property": "band gap", "method": {"name": "HSE06, without phonons or spin–orbit coupling, but for the values that name the coupling", "program": "dft"}, "notes": ["Coordinates of k are in the reciprocal axes of the conventional cell."], "structure": {"cell": {"a": 10.304, "b": 4.31, "c": 13.369, "beta": 95.61}, "sites": [["Ba", "1a", 0, 0, 0], ["Ba", "1g", 0.5, 0, 0.5], ["Ba", "2n", 0.1855, 0.5, 0.2859], ["In", "2m", 0.1157, 0, 0.569], ["In", "2m", 0.3936, 0, 0.0582], ["In", "2n", 0.2023, 0.5, 0.833], ["In", "2n", 0.4125, 0.5, 0.7231], ["As", "2m", 0.0558, 0, 0.7639], ["As", "2m", 0.4274, 0, 0.2611], ["As", "2n", 0.2333, 0.5, 0.0347], ["As", "2n", 0.2702, 0.5, 0.5376]], "relaxed_in": "r²SCAN+rVV10", "starting_structure": "a calculated one from the Open Quantum Materials Database"}, "values": {"band_gap_eV": 0.69, "gap_type": "direct", "valence_top_at": "zone-boundary point k = (0.5, 0, −0.5)", "conduction_bottom_at": "zone-boundary point k = (0.5, 0, −0.5)", "least_direct_gap_eV": 0.69, "band_gap_with_spin_orbit_eV": 0.68}, "ground_state": {"method": "r²SCAN+rVV10", "program": "dft", "energy_above_hull_meV_per_atom": 0, "band_gap_eV": 0.47, "magnetic_order": "none"}, "notes_on_the_results": {"notes": ["The gap with spin–orbit coupling is HSE06's, less the 0.01 eV that the coupling takes from the gap in r²SCAN on this structure."], "on_the_method": {"known_error": "In our tests on 27 semiconductors to which it gave under 1 eV, HSE06 missed the measured gap by 0.2 eV on average."}}, "run_times": {"this_property": ["HSE06 single point with band energies (20 atoms, 30 k-points, bands at 3 k-points): 54 s on 32 vCPUs (AMD EPYC).", "r²SCAN single point (20 atoms, 20 k-points): 22 s on 4 vCPUs (AMD EPYC).", "r²SCAN single point (20 atoms, 72 k-points): 13 s on 16 vCPUs (AMD EPYC).", "r²SCAN single point with band energies, 2 runs (20 atoms, 48 k-points): 15 s (bands at 17 k-points) and 23 s (bands at 83 k-points) on 16 vCPUs (AMD EPYC).", "r²SCAN+SOC single point with band energies (20 atoms, 30 k-points, with a search for the band edges over many further k-points): 53 s on 16 vCPUs (AMD EPYC).", "Together these used 58 vCPU-minutes.", "Of these, the runs added for a study of the band edges with spin–orbit coupling (methods run: r²SCAN, r²SCAN+SOC) used 29 vCPU-minutes.", "A calculation may also rest on runs that weren't added for it."]}}